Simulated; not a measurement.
{"material": "amorphous SiO₂/largely crystalline HfO₂ with an oxide layer of 75% Sn and 25% Tc", "family": "dipole layers between amorphous silica and largely crystalline hafnia", "design": {"dopant": "Tc", "codopant": "Sn", "share": 75}, "added_cations_1e14_per_cm2": {"Sn": 5.44, "Tc": 1.81}, "method": "Learned potentials made this structure. NEP89 quenched the two films, and PET-MAD relaxed them, and then, with every mass set to 25 u, melted the middle of the stack at 5000 K, held it at 3200 K for 4.5 ps, cooled it to 1400 K in 9 ps and then to 100 K, and relaxed it. r²SCAN at 500 eV (PAW, Γ point, dipole correction) then relaxed it for up to 12 steps, towards 0.12 eV/Å. Atoms tagged 0 stayed where the potentials put them, and those tagged 2 moved as one body. The undoped stacks' and crystalline oxides' values were calculated beforehand in the DFT code, with the same PAW files. A threshold shift is the vacuum step of a blank, which is the same stack with a layer of HfO₂, less this stack's. In trials with Tc alone, no chain of bonds joined the silica to the hafnia in 8 of 11 cells. The shift of such a cell is that of two separate faces with the oxide between them, and not of a bonded gate stack.", "check_against_measurements": "This method missed its check: for six elements, differences between mean shifts were 0.32 V off, where 0.25 was allowed and predicting no change gives 0.44. That supports a large change's direction, and not its size. The other quantities are unchecked. No measured shift was compared for Sn. No measured shift was compared for Tc.", "limits": "There is no silicon channel, gate metal or fixed charge, and the layer was put at the interface by hand. The potentials have no explicit long-range electrostatics. PET-MAD's energies favour large dipoles more than r²SCAN's do, so it probably exaggerates differences between layers. The slab's free faces can set its gap. The melt's height is fixed by an assumed volume for each oxide, which the added thickness mostly repeats.", "note": "This is one small glass. Its step scatters from glass to glass by 0.6 to 1.2 V, depending on the layer, so only the mean of many is a prediction. A state's shares are as the DFT code divides it among the atoms, and another division would give other shares.", "zero_of_the_shifts": "The blank only adds HfO₂ to HfO₂, which should shift nothing, yet its vacuum step lies 0.26 ± 0.05 V from that of the stack with no layer, for an unknown cause. So the zero of these shifts is unsure by about that much, and those from the blank were mostly more negative than the measured ones.", "threshold_shift_of_all_cells_V": {"mean": 0.016, "standard_error": 0.079, "cells": 110, "mean_from_the_stack_with_no_layer": 0.303}, "r2SCAN": {"vacuum_step_hafnia_less_silica_eV": -1.938, "slab_gap_eV": 1.937, "highest_filled_state_shares": {"Si": 0.0, "O": 0.95, "Hf": 0.04, "Sn": 0.01, "Tc": 0.0}, "lowest_empty_state_shares": {"Si": 0.0, "O": 0.49, "Hf": 0.01, "Sn": 0.02, "Tc": 0.47}, "threshold_shift_V": 0.154, "largest_force_left_eV_per_angstrom": 0.092, "dopants": {"Sn": {"effective_coordination_number": 4.86, "oxygen_bond_angstrom": 2.011, "share_of_its_oxygens_on_Si": 0.25, "share_of_its_oxygens_on_Hf": 0.57}, "Tc": {"effective_coordination_number": 3.93, "oxygen_bond_angstrom": 1.71, "share_of_its_oxygens_on_Si": 0.0, "share_of_its_oxygens_on_Hf": 0.25}}, "Si_O_Si_bridges": 44, "oxygens_on_one_Si": 8, "O_O_bonds": 0}, "structure_from_the_learned_potentials": {"cell_angstrom": [10.5, 10.5, 30.0], "elements": "Si Si Si O O Si O Si O O O O O Si O Si O Si O O O Si O O Si O O O O O Si Si Si O Si Si O Si O O O O Si O Si O O O O O Si Si O O O Si Si O O O Si O O Si O O O O O O O O O O Hf O Hf Hf Hf O O Hf O O O O O O Hf Hf O Hf Hf O O Hf Hf O O Hf Hf Hf O O O Hf O Hf O Hf Hf O O O O O Hf O O Hf O O O O O O O O O O Hf O O O O O Hf O O Hf O O O Hf O O O O Sn Tc O O O O Sn Sn Sn O O O Sn O O Sn O O O O O Tc O", "tags": "011111111000010101011101111100100011001111100111110000000001000010010111211122221121122112212122121221212111221211121122111121211211222121222221111111111111111111111111111", "positions_angstrom": [[6.223, 4.49, 6.469], [5.896, 4.304, 9.493], [8.324, 2.714, 10.341], [3.816, 2.732, 12.257], [8.178, 10.469, 13.283], [1.236, 5.607, 10.672], [0.981, 4.986, 9.198], [0.716, 8.5, 14.851], [10.423, 5.739, 11.623], [4.187, 0.811, 5.818], [7.568, 8.087, 5.92], [6.368, 3.982, 7.997], [7.666, 4.291, 5.721], [4.94, 7.031, 12.531], [9.73, 7.758, 7.401], [4.426, 1.258, 11.982], [4.166, 2.169, 8.013], [7.394, 0.712, 12.119], [9.373, 4.705, 7.655], [8.368, 1.962, 11.762], [3.614, 0.147, 12.845], [2.762, 9.296, 12.572], [4.89, 8.663, 6.273], [0.185, 6.968, 14.832], [8.38, 9.222, 14.289], [5.663, 5.866, 9.557], [8.007, 6.924, 10.258], [7.166, 10.321, 10.764], [3.679, 10.112, 8.112], [10.27, 10.38, 7.129], [7.493, 0.159, 9.197], [9.988, 9.17, 8.143], [6.169, 7.696, 6.729], [6.127, 0.39, 8.294], [6.474, 7.199, 9.86], [3.821, 4.185, 11.523], [9.416, 6.224, 5.372], [9.2, 7.764, 5.866], [9.714, 3.426, 10.027], [2.289, 4.654, 11.424], [3.6, 7.924, 12.699], [10.302, 8.691, 11.04], [1.234, 8.578, 10.289], [8.571, 9.499, 8.82], [10.389, 3.931, 8.668], [5.737, 7.718, 11.245], [8.18, 1.624, 9.148], [7.092, 3.749, 10.428], [1.843, 7.08, 10.373], [0.947, 3.159, 17.481], [9.216, 4.729, 6.025], [3.746, 9.859, 6.492], [6.428, 7.874, 8.353], [5.076, 3.48, 5.863], [2.205, 9.547, 5.951], [0.645, 10.102, 5.796], [0.906, 2.618, 6.126], [0.977, 9.071, 8.763], [0.717, 1.18, 5.324], [4.488, 3.79, 10.091], [3.995, 2.358, 6.392], [5.842, 6.102, 6.431], [2.51, 2.918, 6.0], [4.596, 0.791, 8.775], [4.447, 0.912, 10.376], [0.59, 2.769, 7.746], [10.373, 3.712, 5.449], [2.276, 9.537, 11.042], [10.183, 8.895, 5.1], [5.694, 7.089, 13.95], [5.94, 1.242, 12.562], [4.618, 5.434, 12.232], [9.768, 4.622, 23.077], [9.676, 6.068, 19.235], [8.158, 4.704, 19.54], [8.01, 6.982, 16.487], [1.019, 0.487, 23.37], [6.268, 8.396, 24.467], [2.764, 3.149, 24.47], [6.268, 9.87, 23.078], [4.512, 0.732, 21.368], [9.638, 1.97, 20.816], [6.268, 1.897, 22.885], [1.029, 1.075, 21.26], [8.017, 8.47, 20.899], [4.516, 1.853, 24.842], [1.018, 1.858, 24.843], [2.555, 8.48, 18.746], [6.163, 1.881, 20.773], [9.768, 3.151, 24.47], [2.769, 9.872, 23.084], [9.77, 7.445, 20.708], [6.265, 3.148, 24.469], [9.613, 1.818, 15.792], [1.018, 7.106, 24.843], [9.771, 8.4, 24.471], [4.587, 9.432, 18.659], [2.768, 1.9, 22.884], [3.014, 6.012, 19.002], [4.518, 0.486, 23.369], [4.516, 5.734, 23.363], [8.062, 9.944, 19.297], [6.271, 7.146, 22.88], [4.012, 3.9, 17.452], [8.014, 1.853, 24.841], [2.816, 7.34, 20.702], [0.96, 5.944, 17.381], [2.908, 1.844, 20.804], [8.019, 7.103, 24.836], [1.017, 5.739, 23.367], [6.329, 7.31, 20.618], [1.014, 4.3, 24.896], [1.109, 8.574, 20.909], [2.51, 3.553, 19.738], [4.434, 5.93, 21.193], [4.516, 4.294, 24.891], [1.04, 4.907, 19.21], [7.847, 3.143, 20.761], [9.774, 1.902, 22.886], [2.769, 8.398, 24.47], [1.764, 8.585, 16.077], [6.284, 5.634, 19.355], [5.953, 5.354, 15.964], [7.984, 0.651, 21.135], [8.016, 4.295, 24.892], [8.065, 5.972, 21.222], [9.77, 9.872, 23.083], [1.841, 1.913, 15.205], [4.608, 3.208, 21.073], [6.267, 4.62, 23.077], [4.493, 4.519, 19.597], [1.125, 5.965, 21.024], [4.519, 7.101, 24.836], [2.767, 7.149, 22.883], [9.779, 7.152, 22.884], [9.845, 9.399, 15.005], [8.017, 5.734, 23.365], [5.916, 2.957, 18.908], [2.765, 4.622, 23.081], [8.018, 0.484, 23.37], [4.52, 9.543, 24.894], [8.017, 9.544, 24.895], [1.02, 9.548, 24.9], [9.644, 6.009, 16.234], [6.504, 8.5, 18.867], [7.872, 0.699, 17.696], [3.23, 5.835, 15.657], [1.06, 0.319, 17.293], [1.028, 9.939, 19.334], [0.755, 1.794, 16.466], [8.635, 4.309, 17.57], [8.388, 7.848, 13.384], [4.188, 3.469, 14.662], [9.151, 4.595, 14.937], [9.206, 7.25, 11.742], [2.6, 7.175, 17.167], [8.196, 3.266, 15.955], [4.536, 8.409, 20.554], [5.993, 0.37, 19.409], [7.104, 9.242, 15.282], [6.231, 7.551, 15.813], [2.839, 0.389, 19.4], [9.897, 0.71, 19.334], [6.076, 1.447, 17.526], [4.604, 7.853, 17.056], [4.639, 0.219, 17.136], [6.379, 2.626, 15.927], [10.154, 3.653, 19.916], [9.816, 8.762, 19.057], [4.406, 4.554, 15.896], [1.473, 9.087, 13.532]]}, "structure_after_r2SCAN": {"cell_angstrom": [10.5, 10.5, 30.0], "elements": "Si Si Si O O Si O Si O O O O O Si O Si O Si O O O Si O O Si O O O O O Si Si Si O Si Si O Si O O O O Si O Si O O O O O Si Si O O O Si Si O O O Si O O Si O O O O O O O O O O Hf O Hf Hf Hf O O Hf O O O O O O Hf Hf O Hf Hf O O Hf Hf O O Hf Hf Hf O O O Hf O Hf O Hf Hf O O O O O Hf O O Hf O O O O O O O O O O Hf O O O O O Hf O O Hf O O O Hf O O O O Sn Tc O O O O Sn Sn Sn O O O Sn O O Sn O O O O O Tc O", "tags": "011111111000010101011101111100100011001111100111110000000001000010010111211122221121122112212122121221212111221211121122111121211211222121222221111111111111111111111111111", "positions_angstrom": [[6.223, 4.49, 6.469], [5.906, 4.291, 9.49], [8.334, 2.704, 10.347], [3.824, 2.718, 12.208], [8.255, 10.467, 13.302], [1.264, 5.596, 10.642], [1.01, 4.964, 9.179], [0.868, 8.394, 14.694], [10.443, 5.719, 11.576], [4.187, 0.811, 5.818], [7.568, 8.087, 5.92], [6.368, 3.982, 7.997], [7.666, 4.291, 5.721], [5.013, 7.0, 12.491], [9.73, 7.758, 7.401], [4.497, 1.263, 11.965], [4.166, 2.169, 8.013], [7.456, 0.705, 12.127], [9.373, 4.705, 7.655], [8.427, 1.957, 11.772], [3.729, 0.114, 12.808], [2.877, 9.278, 12.505], [4.89, 8.663, 6.273], [0.356, 6.867, 14.553], [8.537, 9.19, 14.252], [5.72, 5.853, 9.582], [8.059, 6.936, 10.224], [7.209, 10.318, 10.777], [3.679, 10.112, 8.112], [10.27, 10.38, 7.129], [7.495, 0.16, 9.195], [9.988, 9.17, 8.143], [6.169, 7.696, 6.729], [6.127, 0.39, 8.294], [6.517, 7.196, 9.84], [3.835, 4.181, 11.492], [9.416, 6.224, 5.372], [9.2, 7.764, 5.866], [9.703, 3.447, 10.028], [2.31, 4.663, 11.424], [3.679, 7.893, 12.712], [10.382, 8.711, 11.065], [1.292, 8.575, 10.268], [8.571, 9.499, 8.82], [10.389, 3.931, 8.668], [5.778, 7.721, 11.216], [8.186, 1.622, 9.155], [7.069, 3.7, 10.447], [1.87, 7.067, 10.343], [1.408, 2.961, 17.115], [9.216, 4.729, 6.025], [3.746, 9.859, 6.492], [6.428, 7.874, 8.353], [5.076, 3.48, 5.863], [2.205, 9.547, 5.951], [0.645, 10.102, 5.796], [0.906, 2.618, 6.126], [0.977, 9.071, 8.763], [0.717, 1.18, 5.324], [4.477, 3.807, 10.052], [3.995, 2.358, 6.392], [5.842, 6.102, 6.431], [2.51, 2.918, 6.0], [4.596, 0.791, 8.775], [4.499, 0.919, 10.371], [0.59, 2.769, 7.746], [10.373, 3.712, 5.449], [2.401, 9.495, 10.971], [10.183, 8.895, 5.1], [5.844, 7.028, 13.864], [6.008, 1.269, 12.553], [4.659, 5.405, 12.216], [10.168, 4.364, 22.693], [10.036, 5.805, 18.829], [8.522, 4.426, 19.17], [8.32, 6.769, 16.273], [1.419, 0.229, 22.986], [6.668, 8.137, 24.083], [3.164, 2.89, 24.086], [6.668, 9.611, 22.694], [4.911, 0.472, 20.972], [10.03, 1.712, 20.441], [6.667, 1.638, 22.501], [1.428, 0.796, 20.876], [8.391, 8.217, 20.486], [4.916, 1.594, 24.458], [1.418, 1.599, 24.459], [2.892, 8.237, 18.435], [6.571, 1.621, 20.387], [10.167, 2.892, 24.086], [3.169, 9.614, 22.7], [10.142, 7.168, 20.321], [6.664, 2.889, 24.085], [10.166, 1.653, 15.304], [1.418, 6.847, 24.459], [10.171, 8.142, 24.088], [4.916, 9.229, 18.318], [3.168, 1.641, 22.5], [3.38, 5.765, 18.634], [4.917, 0.227, 22.985], [4.915, 5.475, 22.979], [8.46, 9.689, 18.896], [6.671, 6.887, 22.496], [4.386, 3.647, 17.131], [8.413, 1.594, 24.457], [3.19, 7.088, 20.344], [1.315, 5.686, 17.015], [3.31, 1.594, 20.437], [8.418, 6.844, 24.452], [1.417, 5.48, 22.983], [6.704, 7.068, 20.216], [1.414, 4.041, 24.512], [1.478, 8.32, 20.58], [2.899, 3.31, 19.402], [4.825, 5.678, 20.813], [4.916, 4.035, 24.507], [1.42, 4.634, 18.835], [8.246, 2.883, 20.41], [10.174, 1.643, 22.502], [3.168, 8.139, 24.086], [1.982, 8.363, 15.866], [6.666, 5.392, 18.978], [6.295, 5.154, 15.708], [8.389, 0.391, 20.739], [8.416, 4.036, 24.508], [8.463, 5.716, 20.834], [10.17, 9.614, 22.699], [2.429, 1.694, 14.9], [5.013, 2.948, 20.692], [6.667, 4.361, 22.694], [4.881, 4.268, 19.238], [1.5, 5.708, 20.642], [4.919, 6.842, 24.452], [3.166, 6.891, 22.499], [10.178, 6.893, 22.5], [10.007, 9.288, 14.96], [8.416, 5.476, 22.981], [6.344, 2.725, 18.532], [3.164, 4.363, 22.697], [8.417, 0.225, 22.986], [4.92, 9.284, 24.51], [8.416, 9.286, 24.511], [1.42, 9.289, 24.516], [9.947, 5.794, 15.963], [6.867, 8.251, 18.445], [8.319, 0.573, 17.372], [3.553, 5.583, 15.328], [1.468, 0.139, 16.939], [1.412, 9.683, 19.016], [1.261, 1.6, 16.081], [9.052, 4.026, 17.214], [8.466, 7.834, 13.338], [4.69, 3.203, 14.407], [9.465, 4.43, 14.612], [9.274, 7.252, 11.69], [2.909, 6.94, 16.842], [8.66, 2.976, 15.591], [4.915, 8.157, 20.184], [6.41, 0.112, 19.027], [7.311, 9.155, 15.307], [6.55, 7.379, 15.676], [3.223, 0.139, 19.032], [10.306, 0.441, 18.963], [6.484, 1.205, 17.134], [4.869, 7.639, 16.801], [4.994, 0.027, 16.808], [6.847, 2.359, 15.539], [10.539, 3.393, 19.552], [10.218, 8.494, 18.683], [4.77, 4.348, 15.594], [1.561, 9.139, 13.434]]}, "run_times": ["melt and quench of 2 cells with the learned potential PET-MAD, 64 runs (171 atoms): 4,347 to 7,940 s each on 4 vCPUs (AMD EPYC).", "r²SCAN relaxation, 126 runs (171 atoms): 133 to 1,594 s each on 16 vCPUs (AMD EPYC, Intel Xeon).", "HSE06 single point, 4 runs (171 atoms): 742 to 1,314 s each on 16 vCPUs (AMD EPYC)."]}